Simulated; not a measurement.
{"series": "A molecule breaks one of a surface atom's bonds (the etchant: SF₄; the proton's relay: none; the surface: α-cristobalite SiO₂(101) with 4.9 single silanols per nm²; the site: 1; the atom's end groups at first: F; the kind of bond: one to the solid; the earlier steps' gas: HF)", "what_changes": "the number of earlier steps on that atom", "about": "These values are gathered from the members' own records, and the series may have further members that aren't given here. A pair of members is compared in the methods that have both. The methods disagree on it if two put it in opposite orders, each by more than any stated margin, and it's otherwise too close to tell if one is within that margin. Signs are counted likewise. A percentage is null where the mean size is within the margin. Agreement between methods doesn't show that they're right.", "quantities": [{"quantity": "the barrier from the lowest earlier minimum on the surface to the saddle, in eV", "methods_and_checks": ["Plane-wave PAW DFT on slabs in VASP 6.6.1, with no zero-point terms. A learned potential proposed the structures, r²SCAN+rVV10 converged them, and any other method is a single point on those. Where 17 saddles from the same search were set against experiments, mostly for small molecules on silicon and metals, r²SCAN+rVV10's energy from the gas was off by 0.38 eV on average (70% of their mean size), and too low in 16. Against seven measured activation energies of eliminations from silanes, halodisilanes and germanes in the gas, r²SCAN+rVV10 with zero-point terms was off by 0.18 eV on average (8%), and missed our mark on the changes between like reactions (0.28 eV off, or about 100% of their mean size). On those molecules ωB97M-V (7%) and CCSD(T) (5%) met our marks. The highest step of one atom's removal didn't predict the measured activation energies of eight whole etches of Si and SiO₂, and missed our mark. Three of those, all by halogens or their atoms, had a stage for which no path to a stable product was found, and the other five were off by 0.8 eV on average (about 80%). These checks, and any counts of repeated searches, are from calculations in our DFT code, another code. The quickest 26 of 28 steps that were searched afresh in both codes had the same sort of outcome, though in one a search found only a part of the path. Their r²SCAN+rVV10 barriers and other energies differed by a mean 0.018 eV (under 2%), and by at most 0.05 eV but for two reaction energies (0.13 and 0.28 eV), whose searches probably found different products. The other 2 weren't compared. RPBE has no dispersion term, so can put a state that dispersion binds, as it does a large adsorbed molecule, far too high. The methods' agreement is therefore also counted without it. A value “on a cluster” is a hybrid's on the slab, corrected to the named method on a cluster that is cut from it, and so isn't independent of that hybrid's."], "members": [{"member": "0, (*O)₃SiF, bond to *O (a back bond)", "r²SCAN+rVV10": 1.27, "CCSD(T) on a cluster": 1.42, "HSE06-D3(BJ)": 1.45, "rev-vdW-DF2": 1.33, "RPBE": 1.78, "ωB97M-V on a cluster": 1.38}, {"member": "1, (*O)₂SiF₂, bond to *O (a back bond)", "r²SCAN+rVV10": 1.13, "HSE06-D3(BJ)": 1.28, "rev-vdW-DF2": 1.22, "RPBE": 1.72, "ωB97M-V on a cluster": 1.18}, {"member": "2, (*O)SiF₃, bond to *O (a back bond)", "r²SCAN+rVV10": 0.91, "HSE06-D3(BJ)": 1.19, "rev-vdW-DF2": 0.98, "RPBE": 1.85, "ωB97M-V on a cluster": 1.08}], "agreement": {"margin": 0.03, "all methods but CCSD(T) on a cluster and RPBE and ωB97M-V on a cluster": {"on_each_member's_sign": {"agree": 3, "disagree": 0}, "on_each_pair's_order": {"agree": 3, "disagree": 0}}, "all methods": {"on_each_member's_sign": {"agree": 3, "disagree": 0}, "on_each_pair's_order": {"agree": 1, "disagree": 2}}, "HSE06-D3(BJ) against r²SCAN+rVV10": {"on_each_member's_sign": {"agree": 3, "disagree": 0}, "on_each_pair's_order": {"agree": 3, "disagree": 0}, "mean_difference": 0.203, "mean_absolute_difference_as_percent_of_the_mean_size": 18.4, "mean_absolute_difference_in_changes_between_members_as_percent_of_their_mean_size": 36.1}, "rev-vdW-DF2 against r²SCAN+rVV10": {"on_each_member's_sign": {"agree": 3, "disagree": 0}, "on_each_pair's_order": {"agree": 3, "disagree": 0}, "mean_difference": 0.0733, "mean_absolute_difference_as_percent_of_the_mean_size": 6.6, "mean_absolute_difference_in_changes_between_members_as_percent_of_their_mean_size": 8.3}, "RPBE against r²SCAN+rVV10": {"on_each_member's_sign": {"agree": 3, "disagree": 0}, "on_each_pair's_order": {"agree": 1, "disagree": 2}, "mean_difference": 0.68, "mean_absolute_difference_as_percent_of_the_mean_size": 61.6, "mean_absolute_difference_in_changes_between_members_as_percent_of_their_mean_size": 119.4}, "ωB97M-V on a cluster against r²SCAN+rVV10": {"on_each_member's_sign": {"agree": 3, "disagree": 0}, "on_each_pair's_order": {"agree": 3, "disagree": 0}, "mean_difference": 0.11, "mean_absolute_difference_as_percent_of_the_mean_size": 10.0, "mean_absolute_difference_in_changes_between_members_as_percent_of_their_mean_size": 33.3}}}, {"quantity": "the largest rise on the whole way from the reactants to the products, any desorption included, in eV", "methods_and_checks": ["Plane-wave PAW DFT on slabs in VASP 6.6.1, with no zero-point terms. A learned potential proposed the structures, r²SCAN+rVV10 converged them, and any other method is a single point on those. Where 17 saddles from the same search were set against experiments, mostly for small molecules on silicon and metals, r²SCAN+rVV10's energy from the gas was off by 0.38 eV on average (70% of their mean size), and too low in 16. Against seven measured activation energies of eliminations from silanes, halodisilanes and germanes in the gas, r²SCAN+rVV10 with zero-point terms was off by 0.18 eV on average (8%), and missed our mark on the changes between like reactions (0.28 eV off, or about 100% of their mean size). On those molecules ωB97M-V (7%) and CCSD(T) (5%) met our marks. The highest step of one atom's removal didn't predict the measured activation energies of eight whole etches of Si and SiO₂, and missed our mark. Three of those, all by halogens or their atoms, had a stage for which no path to a stable product was found, and the other five were off by 0.8 eV on average (about 80%). These checks, and any counts of repeated searches, are from calculations in our DFT code, another code. The quickest 26 of 28 steps that were searched afresh in both codes had the same sort of outcome, though in one a search found only a part of the path. Their r²SCAN+rVV10 barriers and other energies differed by a mean 0.018 eV (under 2%), and by at most 0.05 eV but for two reaction energies (0.13 and 0.28 eV), whose searches probably found different products. The other 2 weren't compared. RPBE has no dispersion term, so can put a state that dispersion binds, as it does a large adsorbed molecule, far too high. The methods' agreement is therefore also counted without it. A value “on a cluster” is a hybrid's on the slab, corrected to the named method on a cluster that is cut from it, and so isn't independent of that hybrid's."], "members": [{"member": "0, (*O)₃SiF, bond to *O (a back bond)", "r²SCAN+rVV10": 1.27, "CCSD(T) on a cluster": 1.42, "HSE06-D3(BJ)": 1.45, "rev-vdW-DF2": 1.33, "RPBE": 1.78, "ωB97M-V on a cluster": 1.38}, {"member": "1, (*O)₂SiF₂, bond to *O (a back bond)", "r²SCAN+rVV10": 1.13, "HSE06-D3(BJ)": 1.28, "rev-vdW-DF2": 1.22, "RPBE": 1.81, "ωB97M-V on a cluster": 1.18}, {"member": "2, (*O)SiF₃, bond to *O (a back bond)", "r²SCAN+rVV10": 0.91, "HSE06-D3(BJ)": 1.19, "rev-vdW-DF2": 0.98, "RPBE": 1.85, "ωB97M-V on a cluster": 1.08}], "agreement": {"margin": 0.03, "all methods but CCSD(T) on a cluster and RPBE and ωB97M-V on a cluster": {"on_each_member's_sign": {"agree": 3, "disagree": 0}, "on_each_pair's_order": {"agree": 3, "disagree": 0}}, "all methods": {"on_each_member's_sign": {"agree": 3, "disagree": 0}, "on_each_pair's_order": {"agree": 0, "disagree": 2, "too_close_to_tell": 1}}, "HSE06-D3(BJ) against r²SCAN+rVV10": {"on_each_member's_sign": {"agree": 3, "disagree": 0}, "on_each_pair's_order": {"agree": 3, "disagree": 0}, "mean_difference": 0.203, "mean_absolute_difference_as_percent_of_the_mean_size": 18.4, "mean_absolute_difference_in_changes_between_members_as_percent_of_their_mean_size": 36.1}, "rev-vdW-DF2 against r²SCAN+rVV10": {"on_each_member's_sign": {"agree": 3, "disagree": 0}, "on_each_pair's_order": {"agree": 3, "disagree": 0}, "mean_difference": 0.0733, "mean_absolute_difference_as_percent_of_the_mean_size": 6.6, "mean_absolute_difference_in_changes_between_members_as_percent_of_their_mean_size": 8.3}, "RPBE against r²SCAN+rVV10": {"on_each_member's_sign": {"agree": 3, "disagree": 0}, "on_each_pair's_order": {"agree": 0, "disagree": 2, "too_close_to_tell": 1}, "mean_difference": 0.71, "mean_absolute_difference_as_percent_of_the_mean_size": 64.4, "mean_absolute_difference_in_changes_between_members_as_percent_of_their_mean_size": 119.4}, "ωB97M-V on a cluster against r²SCAN+rVV10": {"on_each_member's_sign": {"agree": 3, "disagree": 0}, "on_each_pair's_order": {"agree": 3, "disagree": 0}, "mean_difference": 0.11, "mean_absolute_difference_as_percent_of_the_mean_size": 10.0, "mean_absolute_difference_in_changes_between_members_as_percent_of_their_mean_size": 33.3}}}, {"quantity": "the saddle's energy from the gas, in eV", "methods_and_checks": ["Plane-wave PAW DFT on slabs in VASP 6.6.1, with no zero-point terms. A learned potential proposed the structures, r²SCAN+rVV10 converged them, and any other method is a single point on those. Where 17 saddles from the same search were set against experiments, mostly for small molecules on silicon and metals, r²SCAN+rVV10's energy from the gas was off by 0.38 eV on average (70% of their mean size), and too low in 16. Against seven measured activation energies of eliminations from silanes, halodisilanes and germanes in the gas, r²SCAN+rVV10 with zero-point terms was off by 0.18 eV on average (8%), and missed our mark on the changes between like reactions (0.28 eV off, or about 100% of their mean size). On those molecules ωB97M-V (7%) and CCSD(T) (5%) met our marks. The highest step of one atom's removal didn't predict the measured activation energies of eight whole etches of Si and SiO₂, and missed our mark. Three of those, all by halogens or their atoms, had a stage for which no path to a stable product was found, and the other five were off by 0.8 eV on average (about 80%). These checks, and any counts of repeated searches, are from calculations in our DFT code, another code. The quickest 26 of 28 steps that were searched afresh in both codes had the same sort of outcome, though in one a search found only a part of the path. Their r²SCAN+rVV10 barriers and other energies differed by a mean 0.018 eV (under 2%), and by at most 0.05 eV but for two reaction energies (0.13 and 0.28 eV), whose searches probably found different products. The other 2 weren't compared. RPBE has no dispersion term, so can put a state that dispersion binds, as it does a large adsorbed molecule, far too high. The methods' agreement is therefore also counted without it. A value “on a cluster” is a hybrid's on the slab, corrected to the named method on a cluster that is cut from it, and so isn't independent of that hybrid's."], "members": [{"member": "0, (*O)₃SiF, bond to *O (a back bond)", "r²SCAN+rVV10": 0.69, "CCSD(T) on a cluster": 0.9, "HSE06-D3(BJ)": 0.92, "rev-vdW-DF2": 0.81, "RPBE": 1.78, "ωB97M-V on a cluster": 0.86}, {"member": "1, (*O)₂SiF₂, bond to *O (a back bond)", "r²SCAN+rVV10": 0.59, "HSE06-D3(BJ)": 0.81, "rev-vdW-DF2": 0.74, "RPBE": 1.81, "ωB97M-V on a cluster": 0.72}, {"member": "2, (*O)SiF₃, bond to *O (a back bond)", "r²SCAN+rVV10": 0.36, "HSE06-D3(BJ)": 0.71, "rev-vdW-DF2": 0.5, "RPBE": 1.87, "ωB97M-V on a cluster": 0.59}], "agreement": {"margin": 0.03, "all methods but CCSD(T) on a cluster and RPBE and ωB97M-V on a cluster": {"on_each_member's_sign": {"agree": 3, "disagree": 0}, "on_each_pair's_order": {"agree": 3, "disagree": 0}}, "all methods": {"on_each_member's_sign": {"agree": 3, "disagree": 0}, "on_each_pair's_order": {"agree": 0, "disagree": 2, "too_close_to_tell": 1}}, "HSE06-D3(BJ) against r²SCAN+rVV10": {"on_each_member's_sign": {"agree": 3, "disagree": 0}, "on_each_pair's_order": {"agree": 3, "disagree": 0}, "mean_difference": 0.267, "mean_absolute_difference_as_percent_of_the_mean_size": 48.8, "mean_absolute_difference_in_changes_between_members_as_percent_of_their_mean_size": 39.4}, "rev-vdW-DF2 against r²SCAN+rVV10": {"on_each_member's_sign": {"agree": 3, "disagree": 0}, "on_each_pair's_order": {"agree": 3, "disagree": 0}, "mean_difference": 0.137, "mean_absolute_difference_as_percent_of_the_mean_size": 25.0, "mean_absolute_difference_in_changes_between_members_as_percent_of_their_mean_size": 9.1}, "RPBE against r²SCAN+rVV10": {"on_each_member's_sign": {"agree": 3, "disagree": 0}, "on_each_pair's_order": {"agree": 0, "disagree": 2, "too_close_to_tell": 1}, "mean_difference": 1.27, "mean_absolute_difference_as_percent_of_the_mean_size": 232.9, "mean_absolute_difference_in_changes_between_members_as_percent_of_their_mean_size": 127.3}, "ωB97M-V on a cluster against r²SCAN+rVV10": {"on_each_member's_sign": {"agree": 3, "disagree": 0}, "on_each_pair's_order": {"agree": 3, "disagree": 0}, "mean_difference": 0.177, "mean_absolute_difference_as_percent_of_the_mean_size": 32.3, "mean_absolute_difference_in_changes_between_members_as_percent_of_their_mean_size": 30.3}}}, {"quantity": "the adsorption energy, in eV", "methods_and_checks": ["Plane-wave PAW DFT on slabs in VASP 6.6.1, with no zero-point terms. A learned potential proposed the structures, r²SCAN+rVV10 converged them, and any other method is a single point on those. Where 17 saddles from the same search were set against experiments, mostly for small molecules on silicon and metals, r²SCAN+rVV10's energy from the gas was off by 0.38 eV on average (70% of their mean size), and too low in 16. Against seven measured activation energies of eliminations from silanes, halodisilanes and germanes in the gas, r²SCAN+rVV10 with zero-point terms was off by 0.18 eV on average (8%), and missed our mark on the changes between like reactions (0.28 eV off, or about 100% of their mean size). On those molecules ωB97M-V (7%) and CCSD(T) (5%) met our marks. The highest step of one atom's removal didn't predict the measured activation energies of eight whole etches of Si and SiO₂, and missed our mark. Three of those, all by halogens or their atoms, had a stage for which no path to a stable product was found, and the other five were off by 0.8 eV on average (about 80%). These checks, and any counts of repeated searches, are from calculations in our DFT code, another code. The quickest 26 of 28 steps that were searched afresh in both codes had the same sort of outcome, though in one a search found only a part of the path. Their r²SCAN+rVV10 barriers and other energies differed by a mean 0.018 eV (under 2%), and by at most 0.05 eV but for two reaction energies (0.13 and 0.28 eV), whose searches probably found different products. The other 2 weren't compared. RPBE has no dispersion term, so can put a state that dispersion binds, as it does a large adsorbed molecule, far too high. The methods' agreement is therefore also counted without it. A value “on a cluster” is a hybrid's on the slab, corrected to the named method on a cluster that is cut from it, and so isn't independent of that hybrid's."], "members": [{"member": "0, (*O)₃SiF, bond to *O (a back bond)", "r²SCAN+rVV10": -0.59, "CCSD(T) on a cluster": -0.52, "HSE06-D3(BJ)": -0.52, "rev-vdW-DF2": -0.52, "RPBE": 0.01, "ωB97M-V on a cluster": -0.52}, {"member": "1, (*O)₂SiF₂, bond to *O (a back bond)", "r²SCAN+rVV10": -0.54, "HSE06-D3(BJ)": -0.47, "rev-vdW-DF2": -0.47, "RPBE": 0.09, "ωB97M-V on a cluster": -0.46}, {"member": "2, (*O)SiF₃, bond to *O (a back bond)", "r²SCAN+rVV10": -0.55, "HSE06-D3(BJ)": -0.48, "rev-vdW-DF2": -0.47, "RPBE": 0.02, "ωB97M-V on a cluster": -0.49}], "agreement": {"margin": 0.03, "all methods but CCSD(T) on a cluster and RPBE and ωB97M-V on a cluster": {"on_each_member's_sign": {"agree": 3, "disagree": 0}, "on_each_pair's_order": {"agree": 2, "disagree": 0, "too_close_to_tell": 1}}, "all methods": {"on_each_member's_sign": {"agree": 0, "disagree": 1, "too_close_to_tell": 2}, "on_each_pair's_order": {"agree": 1, "disagree": 0, "too_close_to_tell": 2}}, "HSE06-D3(BJ) against r²SCAN+rVV10": {"on_each_member's_sign": {"agree": 3, "disagree": 0}, "on_each_pair's_order": {"agree": 2, "disagree": 0, "too_close_to_tell": 1}, "mean_difference": 0.07, "mean_absolute_difference_as_percent_of_the_mean_size": 12.5, "mean_absolute_difference_in_changes_between_members_as_percent_of_their_mean_size": 0.0}, "rev-vdW-DF2 against r²SCAN+rVV10": {"on_each_member's_sign": {"agree": 3, "disagree": 0}, "on_each_pair's_order": {"agree": 2, "disagree": 0, "too_close_to_tell": 1}, "mean_difference": 0.0733, "mean_absolute_difference_as_percent_of_the_mean_size": 13.1, "mean_absolute_difference_in_changes_between_members_as_percent_of_their_mean_size": 20.0}, "RPBE against r²SCAN+rVV10": {"on_each_member's_sign": {"agree": 0, "disagree": 1, "too_close_to_tell": 2}, "on_each_pair's_order": {"agree": 1, "disagree": 0, "too_close_to_tell": 2}, "mean_difference": 0.6, "mean_absolute_difference_as_percent_of_the_mean_size": 107.1, "mean_absolute_difference_in_changes_between_members_as_percent_of_their_mean_size": 120.0}, "ωB97M-V on a cluster against r²SCAN+rVV10": {"on_each_member's_sign": {"agree": 3, "disagree": 0}, "on_each_pair's_order": {"agree": 1, "disagree": 0, "too_close_to_tell": 2}, "mean_difference": 0.07, "mean_absolute_difference_as_percent_of_the_mean_size": 12.5, "mean_absolute_difference_in_changes_between_members_as_percent_of_their_mean_size": 40.0}}}, {"quantity": "the reaction energy, in eV", "methods_and_checks": ["Plane-wave PAW DFT on slabs in VASP 6.6.1, with no zero-point terms. A learned potential proposed the structures, r²SCAN+rVV10 converged them, and any other method is a single point on those. Where 17 saddles from the same search were set against experiments, mostly for small molecules on silicon and metals, r²SCAN+rVV10's energy from the gas was off by 0.38 eV on average (70% of their mean size), and too low in 16. Against seven measured activation energies of eliminations from silanes, halodisilanes and germanes in the gas, r²SCAN+rVV10 with zero-point terms was off by 0.18 eV on average (8%), and missed our mark on the changes between like reactions (0.28 eV off, or about 100% of their mean size). On those molecules ωB97M-V (7%) and CCSD(T) (5%) met our marks. The highest step of one atom's removal didn't predict the measured activation energies of eight whole etches of Si and SiO₂, and missed our mark. Three of those, all by halogens or their atoms, had a stage for which no path to a stable product was found, and the other five were off by 0.8 eV on average (about 80%). These checks, and any counts of repeated searches, are from calculations in our DFT code, another code. The quickest 26 of 28 steps that were searched afresh in both codes had the same sort of outcome, though in one a search found only a part of the path. Their r²SCAN+rVV10 barriers and other energies differed by a mean 0.018 eV (under 2%), and by at most 0.05 eV but for two reaction energies (0.13 and 0.28 eV), whose searches probably found different products. The other 2 weren't compared. RPBE has no dispersion term, so can put a state that dispersion binds, as it does a large adsorbed molecule, far too high. The methods' agreement is therefore also counted without it. A value “on a cluster” is a hybrid's on the slab, corrected to the named method on a cluster that is cut from it, and so isn't independent of that hybrid's."], "members": [{"member": "0, (*O)₃SiF, bond to *O (a back bond)", "note": "It's to the lowest product found. The path's own is +0.45 eV in r²SCAN+rVV10.", "r²SCAN+rVV10": 0.03, "HSE06-D3(BJ)": 0.27, "rev-vdW-DF2": 0.28, "RPBE": 1.38}, {"member": "1, (*O)₂SiF₂, bond to *O (a back bond)", "note": "It's to the lowest product found, which is at another bond or site than the path. The path's own is +0.31 eV in r²SCAN+rVV10.", "r²SCAN+rVV10": -0.15, "HSE06-D3(BJ)": 0.06, "rev-vdW-DF2": 0.01, "RPBE": 0.96}, {"member": "2, (*O)SiF₃, bond to *O (a back bond)", "note": "It's to the lowest product found. The path's own is +0.17 eV in r²SCAN+rVV10.", "r²SCAN+rVV10": -0.31, "HSE06-D3(BJ)": -0.23, "rev-vdW-DF2": -0.28, "RPBE": -0.16}], "agreement": {"margin": 0.03, "all methods but RPBE": {"on_each_member's_sign": {"agree": 1, "disagree": 1, "too_close_to_tell": 1}, "on_each_pair's_order": {"agree": 3, "disagree": 0}}, "all methods": {"on_each_member's_sign": {"agree": 1, "disagree": 1, "too_close_to_tell": 1}, "on_each_pair's_order": {"agree": 3, "disagree": 0}}, "HSE06-D3(BJ) against r²SCAN+rVV10": {"on_each_member's_sign": {"agree": 1, "disagree": 1, "too_close_to_tell": 1}, "on_each_pair's_order": {"agree": 3, "disagree": 0}, "mean_difference": 0.177, "mean_absolute_difference_as_percent_of_the_mean_size": 108.2, "mean_absolute_difference_in_changes_between_members_as_percent_of_their_mean_size": 47.1}, "rev-vdW-DF2 against r²SCAN+rVV10": {"on_each_member's_sign": {"agree": 1, "disagree": 0, "too_close_to_tell": 2}, "on_each_pair's_order": {"agree": 3, "disagree": 0}, "mean_difference": 0.147, "mean_absolute_difference_as_percent_of_the_mean_size": 89.8, "mean_absolute_difference_in_changes_between_members_as_percent_of_their_mean_size": 64.7}, "RPBE against r²SCAN+rVV10": {"on_each_member's_sign": {"agree": 1, "disagree": 1, "too_close_to_tell": 1}, "on_each_pair's_order": {"agree": 3, "disagree": 0}, "mean_difference": 0.87, "mean_absolute_difference_as_percent_of_the_mean_size": 532.7, "mean_absolute_difference_in_changes_between_members_as_percent_of_their_mean_size": 352.9}}}]}